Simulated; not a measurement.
{"formula": "Ti2Ge3Si", "space_group": "Pmma", "property": "electric field gradients and quadrupole couplings", "method": {"name": "r²SCAN", "program": "dft", "known_error": "In our tests on 74 crystals, 83 quadrupole couplings of various elements lay typically 10% from the measured ones, and within 25% four times in five, though small ones can be far off."}, "notes": ["The gradients are for atoms at rest. Vzz is the tensor's principal value of largest size. A coupling is the size of eQVzz/h, for the isotope's tabulated quadrupole moment Q (Stone, IAEA, INDC(NDS)-0833, 2021). A site's number counts its element's sites in the structure's order."], "caution": "Some of these results are doubtful; see the notes after them.", "values": {"sites": {"Ti1": {"Vzz_1e21_V_per_m2": 0.18, "asymmetry": 0.62, "Vzz_axis": "along c", "isotope": "49Ti", "quadrupole_coupling_size_MHz": 1.09, "highest_NQR_line_MHz": 0.224}, "Ti2": {"Vzz_1e21_V_per_m2": -0.53, "asymmetry": 0.43, "Vzz_axis": "along a", "isotope": "49Ti", "quadrupole_coupling_size_MHz": 3.14, "highest_NQR_line_MHz": 0.661}, "Ge1": {"Vzz_1e21_V_per_m2": 14.2, "asymmetry": 0.26, "isotope": "73Ge", "quadrupole_coupling_size_MHz": 67.2, "highest_NQR_line_MHz": 11.1}, "Ge2": {"Vzz_1e21_V_per_m2": -7.19, "asymmetry": 0.02, "isotope": "73Ge", "quadrupole_coupling_size_MHz": 34.1, "highest_NQR_line_MHz": 5.68}, "Ge3": {"Vzz_1e21_V_per_m2": 14.0, "asymmetry": 0.28, "isotope": "73Ge", "quadrupole_coupling_size_MHz": 66.5, "highest_NQR_line_MHz": 11.0}, "Si": {"Vzz_1e21_V_per_m2": -3.47, "asymmetry": 0.02}}}, "structure": {"cell": {"a": 3.639, "b": 3.61, "c": 14.252}, "sites": [["Ti", "2e", 0.25, 0, 0.1079], ["Ti", "2f", 0.25, 0.5, 0.6076], ["Ge", "2e", 0.25, 0, 0.4379], ["Ge", "2e", 0.25, 0, 0.7497], ["Ge", "2f", 0.25, 0.5, 0.9379], ["Si", "2f", 0.25, 0.5, 0.2499]], "relaxed_in": "r²SCAN", "starting_structure": "an ordered model of a disordered alloy, made by putting other elements into a structure from the Materials Project or the Crystallography Open Database and relaxing it with the learned potential PET-OMat"}, "ground_state": {"method": "r²SCAN", "program": "dft", "energy_above_hull_meV_per_atom": 54, "magnetic_order": "none"}, "notes_on_the_results": {"notes": ["At Ti1, a coarser mesh of k-points changes the gradient by 10%.", "At Ge1, Ge2, Ge3 and Si, a coarser mesh of k-points may change the gradient by up to a quarter, or by 0.04 × 10²¹ V/m² where it is small."]}, "run_times": {"this_property": ["r²SCAN single point with electric field gradients, 2 runs (12 atoms): 8 s (504 k-points) and 12 s (1,014 k-points) on 16 vCPUs (AMD EPYC)."]}}